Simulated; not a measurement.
{"formula": "AgIn", "space_group": "Pmmn", "property": "Bader charges", "method": {"name": "r²SCAN, with Bader's analysis of the density", "program": "our DFT code", "known_error": "In our tests on over 100 crystals, our DFT code's and VASP's mean charges of an element differed by 0.01 e in the median, and by about 0.3 e at most, in perchlorates, where our DFT code's match a calculation with all the electrons."}, "notes": ["A Bader charge is not an oxidation state: in a salt it's usually smaller, and in an alloy it also counts how the atoms share the space.", "Our own script averages the atoms' charges, and gives any maximum of the density on a bond between two like atoms of a non-metal or metalloid to those atoms.", "Electrons between the atoms, as in an electride, count as an atom's unless the density has a maximum there."], "structure": {"origin_choice": 2, "cell": {"a": 3.132, "b": 5.21, "c": 5.044}, "sites": [["Ag", "2a", 0.25, 0.25, 0.1016], ["In", "2b", 0.25, 0.75, 0.3897]], "relaxed_in": "r²SCAN", "starting_structure": "a calculated one from the Alexandria database"}, "values": {"mean_charges_e": {"Ag": -0.2, "In": 0.2}, "mean_basin_volumes_Å3": {"Ag": 20.2, "In": 20.9}}, "ground_state": {"method": "r²SCAN", "program": "our DFT code", "energy_above_hull_meV_per_atom": 62, "magnetic_order": "none"}, "notes_on_the_results": {"notes": ["The remaining notes are on the crystal's structure and ground state.", "Another structure of this formula, one from Alexandria in space group Pnma, lies 26 meV per atom below the crystal."]}, "run_times": {"this_property": ["Our DFT code, r²SCAN single point with Bader charges (4 atoms, 2,430 k-points): 33 s on 4 vCPUs (Intel Xeon)."]}}